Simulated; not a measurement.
{"formula": "NaBaFe4As4", "space_group": "Cmmm", "property": "relaxed structure and formation energy", "method": {"name": "r²SCAN", "program": "dft", "known_error": "On magnetic metals in our tests, it missed measured formation enthalpies by 0.08 eV per atom and volumes by 2% on average. Its competing phases and elements may have used any of our builds. Put on one zero, their energies agreed within 0.13 meV per atom in nine of ten, but about one magnetic run in fifty ended in another state."}, "notes": ["A learned potential took the relaxation's first steps, and DFT finished it. No distortion of lower symmetry was looked for, except any that an order of spins or orbitals brings, so the crystal may be unstable against one.", "The hull is built from a list of measured and predicted phases of these elements, in the same method. Most of those were relaxed by a learned potential and then loosely by DFT, which in a few left the potential's cell as it was.", "In our tests the cohesive energies of 22 transition metals missed by 0.4 eV per atom on average, and a compound carries its elements' errors in proportion.", "The states at the Fermi level are averaged over about 0.1 eV.", "A label such as As1 counts that element's sites, in the structure's order.", "Our list of phases has no other structure of this formula, so none was compared.", "The relaxed crystal is itself among the listed phases, one from the Materials Project.", "r²SCAN puts the magnetic metals Cr, Fe and Co too low in energy beside many of their compounds, so one that has been made can seem unstable, most of all where that element is among its competing phases. In our tests, the formation energies of CoSb, Co₂P, Zr₂Co, HfCo₂, FeGe, FeSi and Cr₃Si lay about 0.1 to 0.2 eV per atom above measured ones, but those of Pt's alloys with Cr or Fe (CrPt₃, FePt, FePt₃ and Fe₃Pt) lay about as far below.", "In square sheets of Fe in tetrahedra, r²SCAN gives moments that are too large, and often a gap. Real crystals with such sheets are mostly metals, with smaller moments or, as in FeSe and LiFeAs, no magnetic order.", "r²SCAN can give a metal moments that are too large, or that the real one lacks, and can choose the wrong order."], "values": {"formation_energy_eV_per_atom": -0.498, "energy_above_hull_meV_per_atom": 0, "cohesive_energy_eV_per_atom": 3.82, "band_gap_eV": 0.0, "states_at_fermi_level_per_eV_per_atom": 0.44, "unenhanced_sommerfeld_coefficient_mJ_per_K2_per_mol_of_atoms": 1.03, "density_g_per_cm3": 5.5, "volume_Å3_per_atom": 20.63, "magnetic_order": "antiferromagnetic", "kind_of_order_is_decided_in_this_method": true, "net_moment_μB_per_formula_unit": 0.0, "dimensions_of_bonding": 3, "is_polar": false, "nearest_neighbours_Å": {"Fe–As": 2.43, "Na–As": 3.27, "Ba–As": 3.34}, "neighbours": {"Na": "8 As (4 at 3.27 and 4 at 3.47 Å) [NaAs₈ cube]", "Ba": "8 As (4 at 3.34 and 4 at 3.40 Å) [BaAs₈ cube]", "Fe": "4 As (2 at 2.43 and 2 at 2.44 Å) and 4 Fe (1 at 2.54, 1 at 2.84 and 2 at 2.85 Å) [FeAs₄ tetrahedron, angles 107 to 117°]", "As1": "4 Fe at 2.44 Å, 2 Ba at 3.34 Å and 2 Na at 3.47 Å", "As2": "4 Fe at 2.43 Å, 2 Na at 3.27 Å and 2 Ba at 3.40 Å"}, "shortest_distances_of_other_pairs_Å": {"Ba–Fe": 3.87, "Na–Ba": 3.92, "Na–Fe": 3.92}, "lowest_mixture_of_other_formulas": [{"formula": "BaFe2As2", "space_group": "I4/mmm", "share_of_atoms": 0.5, "formation_energy_eV_per_atom": -0.684, "structure_is_from": "the Materials Project"}, {"formula": "NaFe2As2", "space_group": "I4/mmm", "share_of_atoms": 0.5, "formation_energy_eV_per_atom": -0.305, "structure_is_from": "our own calculations"}], "energy_above_that_mixture_meV_per_atom": -4}, "structure": {"cell": {"a": 5.694, "b": 13.47, "c": 5.379}, "sites": [["Na", "2a", 0, 0, 0], ["Ba", "2c", 0.5, 0, 0.5], ["Fe", "8m", 0.25, 0.25, 0.2636], ["As", "4i", 0, 0.3526, 0], ["As", "4j", 0, 0.138, 0.5]], "relaxed_in": "r²SCAN", "before_relaxation": {"source": "a calculated one from the Materials Project", "space_group": "Cmmm", "cell": {"a": 5.459, "b": 12.825, "c": 5.463}, "sites": [["Na", "2a", 0, 0, 0], ["Ba", "2c", 0.5, 0, 0.5], ["Fe", "8m", 0.25, 0.25, 0.2496], ["As", "4i", 0, 0.3502, 0], ["As", "4j", 0, 0.1498, 0.5]]}}, "notes_on_the_results": {"notes": ["Through its 8 As, Na shares faces with 4 Ba, edges with 4 Na and 8 Fe, and corners with 16 Fe. Through its 8 As, Ba shares faces with 4 Na, edges with 4 Ba and 8 Fe, and corners with 16 Fe. Through its 4 As, Fe shares edges with 2 Na, 2 Ba and 4 Fe, and corners with 4 Na, 4 Ba and 4 Fe (Fe–As–Fe 103 to 111°).", "The formation energy is relative to bcc Na, bcc Ba, ferromagnetic bcc Fe and black As (not its usual form)."]}, "run_times": {"relaxation_and_ground_state": ["r²SCAN single point, 9 runs (10 atoms): from 6 s (200 k-points, light settings) to 22 s (200 k-points, spin-polarised, light settings) on 4 vCPUs (AMD EPYC), summing to 2.4 min.", "r²SCAN single point, 26 runs (spin-polarised): from 6 s (20 atoms, 100 k-points, light settings) to 27 s (20 atoms, 320 k-points) on 16 vCPUs, summing to 5.3 min.", "r²SCAN relaxation, 11 runs: from 5 s (10 atoms, 200 k-points, 2 steps) to 40 s (20 atoms, 120 k-points, spin-polarised, 8 steps) on 16 vCPUs, summing to 3.9 min.", "r²SCAN single point (10 atoms, 200 k-points, spin-polarised, light settings): 35 s on 4 vCPUs (AMD EPYC).", "r²SCAN single point with band energies (20 atoms, 320 k-points, bands at 118 k-points, spin-polarised): 49 s on 16 vCPUs (AMD EPYC).", "Together these used 2.9 vCPU-hours."]}}